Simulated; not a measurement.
{"series": "The ions of HfMeX, in the gas", "what_changes": "the ligand X", "about": "These values are gathered from the members' own records, and the series may have further members that aren't given here. A pair of members is compared in the methods that have both. The methods disagree on it if two put it in opposite orders, each by more than any stated margin, and it's otherwise too close to tell if one is within that margin. Signs are counted likewise. A percentage is null where the mean size is within the margin. Agreement between methods doesn't show that they're right.", "quantities": [{"quantity": "the vertical ionisation energy, in eV", "methods_and_checks": ["Single points in PySCF, in a triple-zeta basis with diffuse functions (quadruple zeta for CCSD(T)), on ωB97X-D3(BJ) structures, with a shared spin–orbit shift and, unless the value is vertical, zero-point energy. A member may never have been made. The check that follows covers only the members that are marked as within it. On 24 measured vertical ionisation energies of transition metals' compounds (d⁰ and d¹⁰ halides and oxides, metallocenes and two carbonyls), ωB97M-V is off by a mean of 0.22 eV (2.3%), which passes the limit of 5% that was set beforehand, as do its trends."], "members": [{"member": "HfCpMe (X = Cp)", "note": "In ωB97M-V, HfCpMe is a mixture of spins (⟨S²⟩ is 0.41, against 0.00 for a pure singlet), and no energy is corrected for that.", "ωB97M-V": 6.44, "PBE0-D3(BJ)": 6.37, "r²SCAN-D4": 6.49, "B2GP-PLYP-D3(BJ)": 6.3, "CCSD(T)": 6.41}, {"member": "Hf(MeCp)Me (X = MeCp, methylcyclopentadienyl)", "note": "In ωB97M-V, Hf(MeCp)Me is a mixture of spins (⟨S²⟩ is 0.40, against 0.00 for a pure singlet), and no energy is corrected for that.", "ωB97M-V": 6.33, "PBE0-D3(BJ)": 6.25, "r²SCAN-D4": 6.38, "B2GP-PLYP-D3(BJ)": 6.19, "CCSD(T)": 6.3}, {"member": "HfMe2 (X = Me)", "ωB97M-V": 6.67, "PBE0-D3(BJ)": 6.52, "r²SCAN-D4": 6.53, "B2GP-PLYP-D3(BJ)": 6.57, "CCSD(T)": 6.8}, {"member": "HfMeF (X = F)", "ωB97M-V": 7.21, "PBE0-D3(BJ)": 6.99, "r²SCAN-D4": 7.04, "B2GP-PLYP-D3(BJ)": 7.11, "CCSD(T)": 7.31}, {"member": "HfMeCl (X = Cl)", "note": "In the reference determinant of CCSD(T), HfMeCl is a mixture of spins (⟨S²⟩ is 0.49, against 0.00 for a pure singlet), which makes CCSD(T) less sure.", "ωB97M-V": 7.33, "PBE0-D3(BJ)": 7.18, "r²SCAN-D4": 7.18, "B2GP-PLYP-D3(BJ)": 7.21, "CCSD(T)": 7.34}, {"member": "HfMe(NMe2) (X = NMe2, dimethylamido)", "ωB97M-V": 6.39, "PBE0-D3(BJ)": 6.14, "r²SCAN-D4": 6.17, "B2GP-PLYP-D3(BJ)": 6.25, "CCSD(T)": 6.47}, {"member": "HfMe(OMe) (X = OMe, methoxo)", "ωB97M-V": 6.61, "PBE0-D3(BJ)": 6.37, "r²SCAN-D4": 6.19, "B2GP-PLYP-D3(BJ)": 6.48, "CCSD(T)": 6.69}], "agreement": {"margin": 0.05, "all methods": {"on_each_member's_sign": {"agree": 7, "disagree": 0}, "on_each_pair's_order": {"agree": 14, "disagree": 4, "too_close_to_tell": 3}}, "PBE0-D3(BJ) against ωB97M-V": {"on_each_member's_sign": {"agree": 7, "disagree": 0}, "on_each_pair's_order": {"agree": 18, "disagree": 1, "too_close_to_tell": 2}, "mean_difference": -0.166, "mean_absolute_difference_as_percent_of_the_mean_size": 2.5, "mean_absolute_difference_in_changes_between_members_as_percent_of_their_mean_size": 19.1}, "r²SCAN-D4 against ωB97M-V": {"on_each_member's_sign": {"agree": 7, "disagree": 0}, "on_each_pair's_order": {"agree": 15, "disagree": 3, "too_close_to_tell": 3}, "mean_difference": -0.143, "mean_absolute_difference_as_percent_of_the_mean_size": 2.6, "mean_absolute_difference_in_changes_between_members_as_percent_of_their_mean_size": 40.7}, "B2GP-PLYP-D3(BJ) against ωB97M-V": {"on_each_member's_sign": {"agree": 7, "disagree": 0}, "on_each_pair's_order": {"agree": 20, "disagree": 0, "too_close_to_tell": 1}, "mean_difference": -0.124, "mean_absolute_difference_as_percent_of_the_mean_size": 1.9, "mean_absolute_difference_in_changes_between_members_as_percent_of_their_mean_size": 4.5}, "CCSD(T) against ωB97M-V": {"on_each_member's_sign": {"agree": 7, "disagree": 0}, "on_each_pair's_order": {"agree": 19, "disagree": 0, "too_close_to_tell": 2}, "mean_difference": 0.0486, "mean_absolute_difference_as_percent_of_the_mean_size": 1.0, "mean_absolute_difference_in_changes_between_members_as_percent_of_their_mean_size": 16.6}}}, {"quantity": "the adiabatic ionisation energy, in eV", "methods_and_checks": ["Single points in PySCF, in a triple-zeta basis with diffuse functions (quadruple zeta for CCSD(T)), on ωB97X-D3(BJ) structures, with a shared spin–orbit shift and, unless the value is vertical, zero-point energy. A member may never have been made. Each ion has the lowest form that any start reached. Other isomers weren't searched for, and may lie lower. The check that follows covers only the members that are marked as within it. On 23 measured adiabatic ionisation energies of transition metals' compounds (small oxides, carbonyls, Cp compounds and three monofluorides), ωB97M-V is off by a mean of 0.22 eV (2.9%), which passes the limit of 5% that was set beforehand, as do its trends."], "members": [{"member": "HfCpMe (X = Cp)", "note": "In ωB97M-V, HfCpMe is a mixture of spins (⟨S²⟩ is 0.41, against 0.00 for a pure singlet), and no energy is corrected for that.", "ωB97M-V": 6.09, "PBE0-D3(BJ)": 5.91, "r²SCAN-D4": 5.92, "B2GP-PLYP-D3(BJ)": 5.97, "CCSD(T)": 6.1}, {"member": "Hf(MeCp)Me (X = MeCp, methylcyclopentadienyl)", "note": "In ωB97M-V, Hf(MeCp)Me is a mixture of spins (⟨S²⟩ is 0.40, against 0.00 for a pure singlet), and no energy is corrected for that.", "ωB97M-V": 5.96, "PBE0-D3(BJ)": 5.78, "r²SCAN-D4": 5.78, "B2GP-PLYP-D3(BJ)": 5.84, "CCSD(T)": 5.97}, {"member": "HfMe2 (X = Me)", "ωB97M-V": 6.45, "PBE0-D3(BJ)": 6.26, "r²SCAN-D4": 6.23, "B2GP-PLYP-D3(BJ)": 6.34, "CCSD(T)": 6.6}, {"member": "HfMeF (X = F)", "ωB97M-V": 7.0, "PBE0-D3(BJ)": 6.75, "r²SCAN-D4": 6.76, "B2GP-PLYP-D3(BJ)": 6.9, "CCSD(T)": 7.13}, {"member": "HfMeCl (X = Cl)", "note": "In the reference determinant of CCSD(T), HfMeCl is a mixture of spins (⟨S²⟩ is 0.49, against 0.00 for a pure singlet), which makes CCSD(T) less sure.", "ωB97M-V": 6.99, "PBE0-D3(BJ)": 6.79, "r²SCAN-D4": 6.74, "B2GP-PLYP-D3(BJ)": 6.86, "CCSD(T)": 7.03}, {"member": "HfMe(NMe2) (X = NMe2, dimethylamido)", "ωB97M-V": 6.19, "PBE0-D3(BJ)": 5.92, "r²SCAN-D4": 5.9, "B2GP-PLYP-D3(BJ)": 6.05, "CCSD(T)": 6.3}, {"member": "HfMe(OMe) (X = OMe, methoxo)", "ωB97M-V": 6.27, "PBE0-D3(BJ)": 5.99, "r²SCAN-D4": 5.76, "B2GP-PLYP-D3(BJ)": 6.13, "CCSD(T)": 6.37}], "agreement": {"margin": 0.05, "all methods": {"on_each_member's_sign": {"agree": 7, "disagree": 0}, "on_each_pair's_order": {"agree": 16, "disagree": 2, "too_close_to_tell": 3}}, "PBE0-D3(BJ) against ωB97M-V": {"on_each_member's_sign": {"agree": 7, "disagree": 0}, "on_each_pair's_order": {"agree": 19, "disagree": 0, "too_close_to_tell": 2}, "mean_difference": -0.221, "mean_absolute_difference_as_percent_of_the_mean_size": 3.4, "mean_absolute_difference_in_changes_between_members_as_percent_of_their_mean_size": 10.4}, "r²SCAN-D4 against ωB97M-V": {"on_each_member's_sign": {"agree": 7, "disagree": 0}, "on_each_pair's_order": {"agree": 16, "disagree": 2, "too_close_to_tell": 3}, "mean_difference": -0.266, "mean_absolute_difference_as_percent_of_the_mean_size": 4.1, "mean_absolute_difference_in_changes_between_members_as_percent_of_their_mean_size": 24.5}, "B2GP-PLYP-D3(BJ) against ωB97M-V": {"on_each_member's_sign": {"agree": 7, "disagree": 0}, "on_each_pair's_order": {"agree": 20, "disagree": 0, "too_close_to_tell": 1}, "mean_difference": -0.123, "mean_absolute_difference_as_percent_of_the_mean_size": 1.9, "mean_absolute_difference_in_changes_between_members_as_percent_of_their_mean_size": 3.7}, "CCSD(T) against ωB97M-V": {"on_each_member's_sign": {"agree": 7, "disagree": 0}, "on_each_pair's_order": {"agree": 20, "disagree": 0, "too_close_to_tell": 1}, "mean_difference": 0.0786, "mean_absolute_difference_as_percent_of_the_mean_size": 1.2, "mean_absolute_difference_in_changes_between_members_as_percent_of_their_mean_size": 14.1}}}, {"quantity": "the adiabatic electron affinity, in eV"}, {"quantity": "the peak of the total cross section for ionisation by electrons, in Å²", "methods_and_checks": ["The binary-encounter-Bethe (BEB) model, on PySCF's Hartree–Fock orbitals with its threshold moved to DFT's ionisation energy, or on G₀W₀'s levels from ωB97X-D3(BJ). Both have core potentials beyond Ne. On 1 measured peak cross section of a transition metal's compound, BEB on Hartree–Fock's levels is off by 0.30 Å² (2.0%), but that is too few to judge."], "members": [{"member": "HfCpMe (X = Cp)", "note": "In ωB97M-V, HfCpMe is a mixture of spins (⟨S²⟩ is 0.41, against 0.00 for a pure singlet), and no energy is corrected for that.", "BEB on Hartree–Fock's levels": 19.7, "BEB on G₀W₀'s levels": 22.0}, {"member": "Hf(MeCp)Me (X = MeCp, methylcyclopentadienyl)", "note": "In ωB97M-V, Hf(MeCp)Me is a mixture of spins (⟨S²⟩ is 0.40, against 0.00 for a pure singlet), and no energy is corrected for that.", "BEB on Hartree–Fock's levels": 22.3, "BEB on G₀W₀'s levels": 25.0}, {"member": "HfMe2 (X = Me)", "BEB on Hartree–Fock's levels": 12.1, "BEB on G₀W₀'s levels": 13.4}, {"member": "HfMeF (X = F)", "BEB on Hartree–Fock's levels": 8.99, "BEB on G₀W₀'s levels": 10.0}, {"member": "HfMeCl (X = Cl)", "note": "In the reference determinant of CCSD(T), HfMeCl is a mixture of spins (⟨S²⟩ is 0.49, against 0.00 for a pure singlet), which makes CCSD(T) less sure.", "BEB on Hartree–Fock's levels": 11.5, "BEB on G₀W₀'s levels": 12.7}, {"member": "HfMe(NMe2) (X = NMe2, dimethylamido)", "BEB on Hartree–Fock's levels": 16.5, "BEB on G₀W₀'s levels": 18.6}, {"member": "HfMe(OMe) (X = OMe, methoxo)", "BEB on Hartree–Fock's levels": 12.8, "BEB on G₀W₀'s levels": 14.4}], "agreement": {"BEB on G₀W₀'s levels against BEB on Hartree–Fock's levels": {"on_each_member's_sign": {"agree": 7, "disagree": 0}, "on_each_pair's_order": {"agree": 21, "disagree": 0}, "mean_difference": 1.74, "mean_absolute_difference_as_percent_of_the_mean_size": 11.8, "mean_absolute_difference_in_changes_between_members_as_percent_of_their_mean_size": 13.3}}}, {"quantity": "the mean static electronic polarisability, in Å³", "methods_and_checks": ["ωB97M-V without its VV10 term, in PySCF, with all electrons in x2c-TZVPPall and diffuse functions. The polarisability is the electronic part alone, from the dipole in small static fields. The check that follows covers only the members that are marked as within it. On 16 measured polarisabilities (of hydrides, halides, three metallocenes and OsO4), ωB97M-V is off by a mean of 0.31 Å³ (3.6%), which passes the limit of 6% that was set beforehand, as do its trends."], "members": [{"member": "HfCpMe (X = Cp)", "note": "In ωB97M-V, HfCpMe is a mixture of spins (⟨S²⟩ is 0.41, against 0.00 for a pure singlet), and no energy is corrected for that.", "ωB97M-V": 18.7}, {"member": "Hf(MeCp)Me (X = MeCp, methylcyclopentadienyl)", "note": "In ωB97M-V, Hf(MeCp)Me is a mixture of spins (⟨S²⟩ is 0.40, against 0.00 for a pure singlet), and no energy is corrected for that.", "ωB97M-V": 20.6}, {"member": "HfMe2 (X = Me)", "ωB97M-V": 15.6}, {"member": "HfMeF (X = F)", "ωB97M-V": 12.8}, {"member": "HfMeCl (X = Cl)", "note": "In the reference determinant of CCSD(T), HfMeCl is a mixture of spins (⟨S²⟩ is 0.49, against 0.00 for a pure singlet), which makes CCSD(T) less sure.", "ωB97M-V": 14.2}, {"member": "HfMe(NMe2) (X = NMe2, dimethylamido)", "ωB97M-V": 19.0}, {"member": "HfMe(OMe) (X = OMe, methoxo)", "ωB97M-V": 16.1}]}]}